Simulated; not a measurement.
{"film": "amorphous In–Zn oxide (In:Zn = 1:3)", "defect": "one added O", "series": "Added O atoms in amorphous In–Zn oxide (In:Zn = 1:3), from site to site", "method": "Plane-wave PAW DFT in our DFT code, at the one k-point (¼, ¼, ¼) and at the film's own fixed lattice. r²SCAN found the structures, with the middle of a smooth cutoff at 330 eV in the searches and then at 540 eV. HSE06, DD-PBE0 and HISS are single points at those structures, at 510 eV. DD-PBE0 has 1/ε∞ = 0.252 of exact exchange, by the film's calculated ε∞, and HISS is a double range-separated hybrid. An even number of electrons was relaxed without spin, and then tested for a lower magnetic state in r²SCAN, but in the hybrids only at a peroxide's saddles with a narrow gap. \"HSE06, relaxed\" is no single point, but has each structure converged again in HSE06. At each charge DFT relaxed starting structures about the site. Where a first round of those gave a form of the wanted sort, with an even number of electrons, a learned potential proposed more. The lowest form of that sort was taken, which needn't be the lowest in the cell. Where hops were searched, it then settled, step by step, into any lower minimum that it reaches with its charge kept, either over less than 0.2 eV or, if that minimum is no hop away, by a way no higher than its lowest hop. The film wasn't annealed about it. At −2 the added O is an oxide ion like the rest, and is taken to be the one that is left over when all O are matched to the perfect film's sites by the least movement. At 0 two O are bonded, as a peroxide. The first starts lay within about 3.5 Å of the chosen O, and were followed wherever they relaxed to. The charge −1, which has one hole within 4.2 Å of the added O, was searched from their forms. A single hole counts as trapped if two atoms have at least 0.45 of its spin in r²SCAN, by Hirshfeld's moments. r²SCAN tends to spread a hole, and to distort the film too little about it. It may find none where a hybrid would, and the hybrids' single points may bind one too weakly. That, or a missed form, would make the correlation energy U too low. So a hole was also relaxed in HSE06 directly, with the metals pushed back from one O near the defect, and the spin set there. It began from r²SCAN's lowest minimum, or from the form with no hole, and r²SCAN's starts may include its result. In \"HSE06, relaxed\", levels and comparisons between sites take the lower of the two forms, unless that hole went over 4.2 Å away. Where it's over 0.1 eV the lower, those comparisons leave out the other methods' values that involve this charge, as a film's means always do. They leave out those values in every method where HSE06's hole didn't stay at the defect, and r²SCAN's lies over 0.2 eV above one that spread or went elsewhere. A formation energy has the Fermi level at the same method's conduction edge, counts O from ½O₂ at rest, and has Kumagai and Oba's correction for a charge's images. A level (q/q′) is the Fermi level at which those charges' lowest forms tie. Unless they say otherwise, levels are counted from the same method's conduction edge in the perfect cell, with its atoms at rest, so a positive one is in the band. The valence edge is that cell's highest filled level, and a level under it means that the holes would rather be in the band. Two charges' forms may lie at different places, and what is calculated from both then includes the energy of that move. The edges are from a 2×2×2 mesh through Γ. Electrons that spread over more than a quarter of the atoms are the band's, and give no value. Atoms' charges and spins, lengths and harmonic wavenumbers are r²SCAN's, the last with all but the defect's own atoms held. A free energy adds the ideal gases, those atoms' modes and an O₂'s spin states, less the chosen O's three modes for each O of the film that those atoms include or replace, and no other change in the film's vibrations or edges. To see whether the glass itself had relaxed, each of r²SCAN's forms was undone and relaxed, which can miss a gain. A form one hop away wasn't, and may include one. It's the end of a hop that was recorded, and others may end lower. In, Ga and Zn count as bonded to O, F or N within 2.65, 2.35 and 2.5 Å, and to Cl within 0.35 more. Two anions are bonded within 2.1 Å, or 2.3 with Cl. A metal's count of O leaves out an added O₂. Its bond to O is broken or made if it passes that length by 0.15 Å on both sides. Coordinates are in Å from the middle of the defect's anions, or from the O that has most of a lone hole, as are a form's distances to the chosen site and to other forms. The film's change leaves out any atom that is added or taken out, with its bonds.", "film's_making": "The film is modelled by 7 cubic, periodic and stoichiometric cells of 153 atoms, with no surface and no hydrogen of their own. A learned potential cooled each from a melt, at 30 K/ps from 1,900 to 700 K, at no pressure. Most compositions were cooled more slowly, but those like this one then tend to crystallise. 3 more of this film's cells were dropped for beginning to crystallise. r²SCAN relaxed the cells to zero pressure, though a cube keeps a shear stress of about 1 GPa, and aged them: it put a vacancy (neutral, and +2) or a proton at each O, or a hydride beside each metal atom, relaxed, undid that and relaxed again, and kept any form that was over 0.04 eV lower with no O–O or metal–metal bond. A wider search can still find lower ones. A sputtered or ALD film isn't made so, and its structure may differ.", "known_errors": "At 30 sites of ten such defects in three compositions, r²SCAN's search was repeated with up to twice the starts and other random shakes. Of their 55 forms, 51 kept their energy within 0.05 eV. The other four differed by 0.3 to 0.5 eV (20 to 35% of r²SCAN's mean gap), two each way, so a search can miss a lower form. In cells four times as large, relaxed again in r²SCAN at the lower cutoff and with no new search, 55 formation energies moved by 0.13 eV, and 39 levels by 0.12 (root mean squares; both about 9% of that gap). Those of charged added O, of two holes and of two trapped electrons moved by up to 0.5. At the same structures, 16 r²SCAN levels differed in VASP by 0.04 eV, and 47 formation energies by 0.08 (root mean squares; 3 and 6% of that gap). From each method's conduction edge, 27 two-electron levels of added O, and of N, F or Cl in an O's place, lay on average 0.60 eV higher in r²SCAN than in the RPA with G₀W₀'s edge, and 0.42 higher in HSE06 (20 and 14% of G₀W₀'s gap). DD-PBE0's and HISS's differed from the RPA's by 2 and 4% of it (root mean squares).", "lab_check": "No energy or level of this defect in an amorphous film was compared with a measurement, so those and their trends with composition are unchecked. We found no sound measured energy of a peroxide of In, Ga or Zn. In crystals, the enthalpies of making Li₂O₂, SrO₂ and BaO₂ from their metals' oxides and O₂ were compared with measured ones, at 298 K and with r²SCAN's harmonic modes. HSE06's were too high by 0.29 eV for each added O (a root mean square; 49% of their size), which misses our bar of 0.2 eV, DD-PBE0's by 49%, HISS's by 41% and r²SCAN's by 27%. HSE06's changes between metals were off by 17% of the measured changes, within our bar of 50%. HSE06's gap of amorphous InGaZnO₄ is 21% under measured ones, and DD-PBE0's and HISS's are 8 to 9% over.", "cell": {"atoms": "In18 Zn54 O81", "side_Å": 12.46, "film's_density_g/cm³": 6.03}, "site": "cell 6, site 104, an O that was chosen at random, apart from its cell's others", "cell's_gap_eV": {"r²SCAN": 0.94, "HSE06": 2.08, "DD-PBE0": 2.78, "HISS": 2.96, "HSE06, relaxed": 2.11}, "calculated_static_permittivity_in_the_correction": 13.3, "charges": [{"charge": "0", "starting_structures": "51", "it_is": "a peroxide ion", "bonds": ["O–O at 1.502 Å"], "its_anions": [{"atom": "O", "its_metals_(and_how_many_O_each_has)": "Zn at 2.12 Å (4 O), In at 2.16 Å (5 O)", "Bader_charge_e": -0.67}, {"atom": "O", "its_metals_(and_how_many_O_each_has)": "Zn at 1.99 Å (4 O), Zn at 2.04 Å (5 O), Zn at 2.13 Å (4 O)", "Bader_charge_e": -0.75}], "from_the_chosen_site_Å": 3.7, "film's_change": {"furthest_move": "Zn by 0.36 Å"}, "atoms_within_3.5_Å_xyz": "O -0.64 0.38 0.10; O 0.64 -0.38 -0.10; Zn 0.57 -0.72 -2.07; In -0.02 1.09 2.04; Zn -1.91 -0.97 1.13; Zn 2.34 0.70 -0.40; O -0.32 -1.08 2.28; Zn 1.02 -2.00 1.23; O -0.15 1.00 -2.56; Zn -1.98 0.88 -2.10; O 2.01 1.47 1.94; O 2.51 -0.73 -1.96; O -0.28 -2.41 -2.39; Zn 0.34 2.83 -1.89; O 2.11 2.50 -1.10", "its_own_atoms'_wavenumbers_cm⁻¹": [822, 488, 445, 385, 291, 231], "formation_energy_eV": {"r²SCAN": 0.54, "HSE06": 0.7, "DD-PBE0": 0.7, "HISS": 0.62, "HSE06, relaxed": 0.69}, "to_add_for_a_free_energy_eV": {"against": "0.2 bar of O₂"}}, {"charge": "−1", "starting_structures": "10, of which 9 spread the hole over many atoms", "its_anions": [{"atom": "O", "its_metals_(and_how_many_O_each_has)": "Zn at 1.93 Å (4 O), Zn at 1.95 Å (4 O), Zn at 2.02 Å (4 O)", "Bader_charge_e": -1.01, "spin": 0.5}], "atoms_with_at_least_0.1_of_the_hole's_spin": [{"atom": "O", "its_metals_(and_how_many_O_each_has)": "Zn at 1.93 Å (4 O), Zn at 1.95 Å (4 O), Zn at 2.02 Å (4 O)", "Bader_charge_e": -1.01, "spin": 0.5, "is_the_defect's_own_atom": true}, {"atom": "O", "its_metals_(and_how_many_O_each_has)": "Zn at 1.89 Å (4 O), Zn at 1.93 Å (4 O), In at 2.14 Å (6 O)", "Bader_charge_e": -1.1, "spin": 0.31, "from_the_first_Å": 2.48, "is_the_defect's_own_atom": false}], "from_the_chosen_site_Å": 5.93, "film's_change": {"furthest_move": "O by 1.34 Å", "move_over_0.5_Å": "2 O", "bonds_broken": "2 Zn–O", "bonds_made": "1 Zn–O"}, "atoms_within_3.5_Å_xyz": "O 0.00 0.00 0.00; Zn 0.31 -1.19 1.49; Zn 0.36 0.36 -1.88; Zn -1.94 0.55 0.16; O -0.42 -1.40 -2.01; O -0.52 0.26 2.70; O -1.46 2.43 0.47; Zn -0.36 2.13 2.04; O 2.25 0.65 -1.96; O -2.78 -0.88 1.09; O -2.66 0.51 -1.65; Zn 2.81 -1.02 -1.15; O 3.12 -0.40 0.68; O 0.08 -3.05 1.05; Zn -0.37 3.16 -0.92; O -0.24 2.06 -2.70; In 0.04 -3.26 -1.07", "formation_energy_eV": {"r²SCAN": -0.01, "HSE06": 0.31, "DD-PBE0": -0.01, "HISS": -0.07, "HSE06, relaxed": 0.26}, "of_which_the_images'_correction_in_r²SCAN_eV": 0.12, "the_hole_as_it_relaxed_in_HSE06_directly,_with_that_method's_lengths_and_spins": {"its_anions": [{"atom": "O", "its_metals_(and_how_many_O_each_has)": "Zn at 2.00 Å (4 O), Zn at 2.03 Å (4 O), Zn at 2.05 Å (4 O)", "spin": 0.51}], "atoms_with_at_least_0.1_of_the_hole's_spin": [{"atom": "O", "its_metals_(and_how_many_O_each_has)": "Zn at 2.00 Å (4 O), Zn at 2.03 Å (4 O), Zn at 2.05 Å (4 O)", "spin": 0.51, "is_the_defect's_own_atom": true}, {"atom": "O", "its_metals_(and_how_many_O_each_has)": "Zn at 1.93 Å (4 O), Zn at 1.94 Å (4 O), Zn at 1.95 Å (4 O)", "spin": 0.41, "from_the_first_Å": 2.38, "is_the_defect's_own_atom": false}], "from_the_chosen_site_Å": 5.87, "from_the_other_charges'_forms_Å": {"0": 2.3, "−2": 2.8}, "film's_change": {"furthest_move": "O by 1.09 Å", "move_over_0.5_Å": "3 O and 1 Zn", "bonds_broken": "2 Zn–O"}, "formation_energy_eV": {"HSE06, relaxed": 0.42}, "notes": ["This is from a second start. From the first, which isn't counted, the hole went to an O 5.6 Å away, where it lies 0.34 eV higher."]}}, {"charge": "−2", "starting_structures": "57", "it_is": "an oxide ion", "its_anions": [{"atom": "O", "its_metals_(and_how_many_O_each_has)": "Zn at 1.93 Å (4 O), Zn at 1.98 Å (5 O), Zn at 2.00 Å (4 O), Zn at 2.12 Å (5 O)", "Bader_charge_e": -1.27}], "from_the_chosen_site_Å": 7.68, "film's_change": {"furthest_move": "O by 1.36 Å", "move_over_0.5_Å": "3 O and 1 Zn", "bonds_broken": "2 Zn–O", "bonds_made": "1 Zn–O"}, "atoms_within_3.5_Å_xyz": "O 0.00 0.00 0.00; Zn 1.22 0.63 -1.36; Zn 1.27 -0.51 1.43; Zn -0.26 -1.96 -0.30; Zn -1.33 0.92 1.36; O 1.78 -2.08 -0.18; O 0.21 0.95 2.58; O -2.16 1.98 -0.12; O -1.06 -2.02 -2.08; O -2.36 -0.68 1.97; O 0.71 2.51 -1.82; Zn -0.60 -0.57 -3.22; Zn -0.72 3.27 -0.57; O 1.03 -2.28 2.35; O 1.36 -0.49 -3.12; O 3.05 1.29 -1.05", "its_own_atoms'_wavenumbers_cm⁻¹": [486, 448, 392], "formation_energy_eV": {"r²SCAN": -0.52, "HSE06": -0.6, "DD-PBE0": -1.23, "HISS": -1.41, "HSE06, relaxed": -0.65}, "of_which_the_images'_correction_in_r²SCAN_eV": 0.47, "to_add_for_a_free_energy_eV": {"against": "0.2 bar of O₂", "100 °C": 0.39}}], "between_the_charges'_forms_in_r²SCAN_Å": {"0 and −1": 2.4, "0 and −2": 4.9, "−1 and −2": 3.0}, "levels_from_the_conduction_edge_eV": {"(0/−2)": {"r²SCAN": -0.53, "HSE06": -0.65, "DD-PBE0": -0.96, "HISS": -1.01, "HSE06, relaxed": -0.67}, "(0/−1)": {"r²SCAN": -0.55, "HSE06": -0.39, "DD-PBE0": -0.7, "HISS": -0.68, "HSE06, relaxed": -0.43}, "(−1/−2)": {"r²SCAN": -0.51, "HSE06": -0.91, "DD-PBE0": -1.22, "HISS": -1.34, "HSE06, relaxed": -0.91}}, "those_levels_over_the_valence_edge_eV": {"(0/−2)": {"r²SCAN": 0.42, "HSE06": 1.43, "DD-PBE0": 1.82, "HISS": 1.95, "HSE06, relaxed": 1.44}, "(0/−1)": {"r²SCAN": 0.39, "HSE06": 1.68, "DD-PBE0": 2.08, "HISS": 2.28, "HSE06, relaxed": 1.68}, "(−1/−2)": {"r²SCAN": 0.44, "HSE06": 1.17, "DD-PBE0": 1.56, "HISS": 1.62, "HSE06, relaxed": 1.2}}, "correlation_energy_U,_the_second_electron's_level_less_the_first's_eV": {"r²SCAN": 0.04, "HSE06": -0.51, "DD-PBE0": -0.52, "HISS": -0.66, "HSE06, relaxed": -0.48}, "stablest_of_these_charges_at_the_conduction_edge,_before_any_hop": {"r²SCAN": "−2", "HSE06": "−2", "DD-PBE0": "−2", "HISS": "−2", "HSE06, relaxed": "−2"}, "those_methods_agree_on_it": true, "note_on_the_runs": "A run of rough relaxations has up to four, with the time of all and the steps of the longest.", "run_times": ["rough r²SCAN relaxations of a search, in our DFT code, 43 runs (153 to 154 atoms): 84 to 956 s each on 4 vCPUs (AMD EPYC, Intel Xeon).", "relaxations with a learned potential, and not DFT, 2 runs (154 atoms): 5 s each on one shared H100.", "r²SCAN relaxation and single point, in our DFT code, 4 runs (153 to 154 atoms): 136 to 599 s each on 8 vCPUs (AMD EPYC, Intel Xeon).", "single points in HSE06, DD-PBE0, HISS, with the search for lower states, in our DFT code, 3 runs (154 atoms): 47 to 123 s each on one H100.", "HSE06 relaxation and single point, in our DFT code, 5 runs (154 atoms): 19 to 78 s each on one H100.", "r²SCAN force constants by finite differences, in our DFT code, 3 runs (153 to 154 atoms): 156 to 270 s each on 8 vCPUs (AMD EPYC).", "the molecule O₂ in each method, in our DFT code (2 atoms): 72 s on one H200.", "rough r²SCAN relaxations of a search, in our DFT code (153 atoms): 47 s on 8 vCPUs (AMD EPYC).", "single points in HSE06, DD-PBE0, HISS, with the search for lower states, in our DFT code (153 atoms): 36 s on one H200.", "HSE06 relaxation and single point, in our DFT code (153 atoms): 17 s on one H200.", "single points in r²SCAN, HSE06, DD-PBE0, HISS, with the search for lower states, in our DFT code (153 atoms): 91 s on one H200.", "single points in HSE06, with the search for lower states, in our DFT code (153 atoms): 29 s on one H200."]}